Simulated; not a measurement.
{"film": "amorphous In–Ga–Zn oxide (In:Ga:Zn = 5:1:6)", "defect": "one added H", "method": "Plane-wave PAW DFT in VASP 6.6.1, with the potentials In_d, Ga_d_GW, Zn, O and H, at 450 eV, in a periodic amorphous cell of about 72 metal atoms, made self-consistent at the one k-point (¼, ¼, ¼). Each run begins with a rough one in PBEsol, which in a charged cell gives a BRMIX warning, as it starts from neutral atoms. Every run is a single point at a structure that r²SCAN relaxed in our DFT code, in a cell that a learned potential had quenched. A defect's structure is a minimum from a search about one site. It needn't be the lowest there, nor its charge the stable one. The cell has one defect for about 100 O, and a uniform background cancels any charge. Its O are matched to the perfect film's by the least movement, which also names any vacant site, and a distance from the defect is from the nearest of that site and its H. r²SCAN and LAK are meta-GGAs, and HSE06 is a screened hybrid. A shift is a core electron's binding energy, as XPS sees it, less its element's mean in the perfect cell. An initial-state shift has no hole, and is that of the depth of r²SCAN's 1s level, for the metals too. A shift with the hole comes from the cost in total energy of taking an electron from one atom's O 1s, In 3d, Ga 2p or Zn 2p shell and out of the cell, while the valence electrons relax, without spin, and the atoms and the other core electrons are held. That cost less the 1s level's depth is set against its mean over eight O, or two atoms of that metal, drawn at random from the perfect cell, and the difference is added to the initial-state shift. A defect's cell is aligned with the perfect one on the levels of the half of the atoms that lie furthest from the defect. The atoms described are any hydroxyl's O, the nearest metal to any H on metal and, where electrons are trapped, the nearby metal or pair of metals whose spheres gain most s electrons in r²SCAN. Beside an H, those must also match the metals that hold the electrons in our DFT code. If that leaves no O or no metal, the most changed one is added, which is that within 4 Å whose 1s level the defect moves most, up or down. In, Ga and Zn count as bonded to O within 2.65, 2.35 and 2.5 Å, and to H within 2.45, 2.2 and 2.25, and H to O within 1.3.", "film's_making": "The film is modelled by 7 cubic, periodic and stoichiometric cells of 162 atoms, with no surface and no hydrogen of their own. A learned potential cooled each from a melt, at 10 K/ps from 1,900 to 700 K, at no pressure. 1 more of this film's cells was dropped for beginning to crystallise. r²SCAN relaxed the cells to zero pressure, though a cube keeps a shear stress of about 1 GPa, and aged them: it put a vacancy (neutral, and +2) or a proton at each O, or a hydride beside each metal atom, relaxed, undid that and relaxed again, and kept any form that was over 0.04 eV lower with no O–O or metal–metal bond. A wider search can still find lower ones. A sputtered or ALD film isn't made so, and its structure may differ.", "known_errors": "An initial-state shift can have the wrong sign beside a defect: in our first 450 or so defects, r²SCAN's hole added 0.4 to 1.0 eV at a hydroxyl, and took 0.3 to 1.0 eV from a metal with trapped electrons, 0.2 ± 0.1 from a hydride's metal and 0.1 ± 0.2 from an O beside a vacancy. Beside a charged defect that was alone, with no free carriers, the shifts would be roughly 0.2 eV higher for each positive charge and lower for each negative one, which can be 100% of them, and that isn't added. The few drawn atoms leave the zero of the shifts with a hole unsure by about 0.04 eV, or 8% of a shift of 0.5 eV. In five defects' cells, a cutoff of 600 eV or four k-points moved r²SCAN's shifts by at most 0.01 eV, or 2% of their mean size. Between gases, such shifts were within about 5% of those of PySCF with all electrons, though each metal had only two or three gases. No larger cell was tried, and no second code has repeated a film.", "lab_check": "Against hydroxyls' measured O 1s shifts in eight crystalline hydroxides and oxyhydroxides, r²SCAN's were 14% (0.16 eV) off on average, mostly too small, which passes our bar of 25%. LAK's and HSE06's were 12% off. In amorphous InGaZnO₄, ZnGa₂O₄ and ZnAl₂O₄, seven separations of O 1s from a metal's line, less the same in that metal's own oxide, were 92% (0.23 eV) off in r²SCAN, which misses that bar, though the sources themselves scatter by 0.1 to 0.3 eV. The shifts of metal–metal bonds in GaSe and InSe had the right sign and were 33% too small, but are too few for a test. No shift at a vacancy or a hydride was checked.", "series": "XPS shifts: added H atoms in amorphous In–Ga–Zn oxide (In:Ga:Zn = 5:1:6)", "cell": {"name": "cell 3, site 131", "atoms_with_no_defect": "In30 Ga6 Zn36 O90", "side_Å": 12.78, "film's_density_g/cm³": 6.14}, "charge": "−1", "hydrogen_is": "H on metal", "atoms_within_4_Å_of_the_defect_or_described_below,_by_their_numbers_in_this_cell,_xyz_in_Å": "H 162: 0.00 0.00 0.00; Zn 69: -0.14 1.36 1.08; Zn 58: 1.65 0.09 -0.73; O 134: 1.84 1.68 0.52; Zn 44: -1.90 -1.96 0.33; O 103: 0.73 -0.05 -2.65; O 151: -2.47 1.41 0.02; O 96: -0.95 0.47 2.65; O 99: -0.30 -2.61 1.32; O 114: 2.36 -1.77 -0.27; O 145: -2.37 -1.23 -1.47; Zn 64: -0.80 -1.24 -2.67; Zn 51: -0.25 1.67 -2.67; Zn 62: -0.23 -1.31 2.89; Ga 30: 1.34 -3.09 0.59; O 157: -0.35 3.14 -1.44; Zn 38: 1.40 3.26 -0.54; O 147: -0.75 3.17 1.51; O 131: -3.22 -1.15 1.57; Zn 48: -1.91 3.25 0.03; In 0: -3.28 0.81 -1.81; O 153: 3.56 0.28 -1.66; In 7: -3.31 1.03 1.88", "about_this_form": ["This form came from a search for H on metal, which usually isn't the lowest at this charge: in r²SCAN a hydroxyl beside a metal–metal bond is often lower."], "atoms": [{"line": "O 1s of atom 134", "is": "the most changed O within 4 Å", "neighbours_(and_how_many_O_each_metal_has)": "Zn at 1.95 Å (4 O), Zn at 2.03 Å (4 O), Zn at 2.08 Å (3 O), In at 2.21 Å (5 O)", "from_the_defect_Å": 2.55, "in_the_perfect_film": "Zn at 1.90 Å (4 O), Zn at 1.91 Å (4 O), Zn at 1.98 Å (4 O)", "moved_from_there_Å": 0.51, "initial-state_shift_in_r²SCAN_eV": -0.12, "of_which_the_change_from_the_perfect_film_eV": -0.3, "shift_with_the_hole_eV": {"r²SCAN": -0.31, "LAK": -0.33, "HSE06": -0.34}}, {"line": "Zn 2p of atom 69", "is": "the nearest metal to an H on metal", "neighbours": "O at 1.95, 1.98 and 2.08 Å; H at 1.75 Å; nearest metal Zn at 2.80 Å", "from_the_defect_Å": 1.75, "in_the_perfect_film": "O at 1.90, 1.91, 1.92 and 2.42 Å; nearest metal Zn at 2.71 Å", "moved_from_there_Å": 0.45, "initial-state_shift_in_r²SCAN_eV": 0.35, "of_which_the_change_from_the_perfect_film_eV": 0.04, "shift_with_the_hole_eV": {"r²SCAN": 0.05, "LAK": 0.03, "HSE06": 0.03}}], "other_atoms_within_4_Å": {"columns": "the atom (and its neighbours), its distance from the defect in Å, its initial-state shift in r²SCAN, and the change in that from the perfect film, in eV", "rows": ["Zn 58 (4 O and 1 H, was 4 O) 1.80 0.39 0.10", "Zn 44 (4 O) 2.75 0.23 0.05", "O 103 (Zn4) 2.75 0.45 -0.10", "O 151 (In2Zn, was In2Zn2) 2.84 -0.29 -0.22", "O 96 (InGaZn2) 2.85 0.10 -0.21", "O 99 (GaZn3) 2.94 0.81 -0.07", "O 114 (In2GaZn) 2.96 0.61 -0.01", "O 145 (In2Zn2) 3.05 -0.10 -0.01", "Zn 64 (4 O) 3.05 0.28 0.07", "Zn 51 (4 O) 3.16 0.00 0.03", "Zn 62 (4 O) 3.18 0.13 -0.05", "Ga 30 (4 O) 3.42 0.40 -0.02", "O 157 (InZn3) 3.47 0.11 0.08", "Zn 38 (4 O) 3.59 0.08 0.00", "O 147 (Zn3) 3.59 -0.85 -0.09", "O 131 (In3Zn) 3.77 0.31 -0.06", "Zn 48 (4 O) 3.77 -0.25 -0.02", "In 0 (6 O) 3.83 -0.56 -0.08", "O 153 (InZn3) 3.93 0.39 -0.03", "In 7 (6 O) 3.95 0.06 -0.08"]}, "initial-state_shifts_in_r²SCAN_of_the_cell's_90_O": {"mean_change_from_the_perfect_film_of_the_11_within_4_Å_eV": -0.09, "greatest_eV": {"here": 0.85, "at_the_same_sites_in_the_perfect_film": 0.88}, "number_over_+0.8_eV": {"here": 2, "at_the_same_sites_in_the_perfect_film": 2}}, "rough_addition_to_the_shifts_beside_the_defect_if_it_were_alone,_with_no_background_or_free_carriers,_as_a_point_charge_in_the_film's_calculated_static_permittivity_eV": -0.19, "mean_seconds_for_one_hole_on_16_vCPUs,_with_the_last_two_starting_from_r²SCAN's_orbitals": {"the start in PBEsol": 404, "r²SCAN": 572, "LAK": 715, "HSE06": 4732}, "run_times": ["r²SCAN ground state, with core levels and field gradients, in VASP, 2 runs (162 to 163 atoms): 588 to 694 s each on 16 vCPUs (AMD EPYC).", "single points with a core hole in r²SCAN, then LAK, then HSE06, in VASP, 2 runs (163 atoms): 4,454 to 8,398 s each on 16 vCPUs (AMD EPYC, Intel Xeon).", "LAK ground state, with core levels and field gradients, in VASP (163 atoms): 649 s on 16 vCPUs (Intel Xeon).", "HSE06 ground state, with core levels and field gradients, in VASP (163 atoms): 3,027 s on 16 vCPUs (Intel Xeon)."]}